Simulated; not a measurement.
{"formula": "Ca2AuAl3", "space_group": "P6_3/mmc", "property": "relaxed structure and formation energy", "method": {"name": "r²SCAN", "program": "our DFT code", "known_error": "On alloys and other crystals with few anions or none in our tests, it missed measured formation enthalpies by 0.05 eV per atom and volumes by 1.5% on average. Its competing phases and elements may have used any of our builds. Put on one zero, their energies agreed within 0.13 meV per atom in nine of ten, but about one magnetic run in fifty ended in another state."}, "notes": ["A learned potential took the relaxation's first steps, and DFT finished it. No distortion of lower symmetry was looked for, except any that an order of spins or orbitals brings, so the crystal may be unstable against one.", "The values with spin–orbit coupling rest on a further run, with no atom moved. All the others leave it out. In our tests on six compounds, our DFT code and VASP differed by 0.01 eV per atom on average in the coupling's effect on the formation energy.", "The hull is built from a list of measured and predicted phases of these elements, in the same method. Most of those were relaxed by a learned potential and then loosely by DFT, which in a few left the potential's cell as it was.", "In our tests the cohesive energies of 22 transition metals missed by 0.4 eV per atom on average, and a compound carries its elements' errors in proportion.", "The states at the Fermi level are averaged over about 0.1 eV.", "The formation energy is relative to fcc Ca, fcc Au and fcc Al.", "Our list of phases has no other structure of this formula, so none was compared."], "values": {"formation_energy_eV_per_atom": -0.547, "energy_above_hull_meV_per_atom": 10, "cohesive_energy_eV_per_atom": 3.61, "band_gap_eV": 0.0, "states_at_fermi_level_per_eV_per_atom": 0.29, "unenhanced_sommerfeld_coefficient_mJ_per_K2_per_mol_of_atoms": 0.67, "density_g_per_cm3": 4.84, "volume_Å3_per_atom": 20.47, "magnetic_order": "none", "formation_energy_with_spin_orbit_eV_per_atom": -0.561, "band_gap_with_spin_orbit_eV": 0.0, "states_at_fermi_level_with_spin_orbit_per_eV_per_atom": 0.29, "dimensions_of_bonding": 3, "is_polar": false, "nearest_neighbours_Å": {"Au–Al": 2.77, "Ca–Al": 3.21}, "neighbours": {"Ca": "9 Al (3 at 3.21 and 6 at 3.28 Å), 3 Au at 3.30 Å and 4 Ca (1 at 3.35 and 3 at 3.44 Å)", "Au": "6 Al at 2.77 Å and 6 Ca at 3.30 Å [icosahedron]", "Al": "2 Au at 2.77 Å, 4 Al (2 at 2.80 and 2 at 2.85 Å) and 6 Ca (2 at 3.21 and 4 at 3.28 Å) [icosahedron]"}, "lowest_mixture_of_other_formulas": [{"formula": "CaAl2", "space_group": "Fd-3m", "share_of_atoms": 0.5, "formation_energy_eV_per_atom": -0.363, "structure_is_from": "the Materials Project"}, {"formula": "CaAuAl", "space_group": "Pnma", "share_of_atoms": 0.5, "formation_energy_eV_per_atom": -0.752, "structure_is_from": "the Materials Project"}], "energy_above_that_mixture_meV_per_atom": 10}, "structure": {"cell": {"a": 5.644, "c": 8.906}, "sites": [["Ca", "4f", "1/3", "2/3", 0.0619], ["Au", "2a", 0, 0, 0], ["Al", "6h", 0.8319, 0.6638, 0.25]], "relaxed_in": "r²SCAN", "before_relaxation": {"source": "a calculated one from the Alexandria database", "space_group": "P6_3/mmc", "cell": {"a": 5.671, "c": 8.979}, "sites": [["Ca", "4f", "1/3", "2/3", 0.0628], ["Au", "2a", 0, 0, 0], ["Al", "6h", 0.831, 0.662, 0.25]]}}, "notes_on_the_results": {"notes": ["The relaxed crystal is itself among the listed phases, one from Alexandria.", "No moments survive from a start with parallel spins.", "Its electrons could fill whole bands, but these overlap the next by at least 0.84 eV."]}, "run_times": {"relaxation_and_ground_state": ["The learned potential PET-MAD, first guess at the structure, which DFT may not use (12 atoms): 13 s on 4 vCPUs (AMD EPYC).", "Our DFT code, r²SCAN single point, 4 runs (12 atoms): from 8 s (196 k-points, light settings) to 13 s (196 k-points, spin-polarised, light settings) on 4 vCPUs (AMD EPYC), summing to 46 s.", "Our DFT code, r²SCAN relaxation (12 atoms, 245 k-points, 5 steps): 7 s on 16 vCPUs (AMD EPYC).", "Our DFT code, r²SCAN single point with band energies (12 atoms, 245 k-points, bands at 95 k-points): 7 s on 16 vCPUs (AMD EPYC).", "Our DFT code, r²SCAN single point with density of states (12 atoms, 100 k-points, 800-point k-mesh for the density of states): 17 s on 4 vCPUs (AMD EPYC).", "Our DFT code, r²SCAN+SOC single point with density of states (12 atoms, 100 k-points, 800-point k-mesh for the density of states): 20 s on 16 vCPUs (AMD EPYC).", "Together these used 14 vCPU-minutes."]}}